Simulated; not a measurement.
{"formula": "La2Rh4Ge3P", "space_group": "P-4m2", "property": "relaxed structure and formation energy", "method": {"name": "r²SCAN", "program": "dft", "known_error": "On alloys and other crystals with few anions or none in our tests, it missed measured formation enthalpies by 0.05 eV per atom and volumes by 1.5% on average. Its competing phases and elements may have used any of our builds. Put on one zero, their energies agreed within 0.13 meV per atom in nine of ten, but about one magnetic run in fifty ended in another state."}, "notes": ["A learned potential took the relaxation's first steps, and DFT finished it. No distortion of lower symmetry was looked for, except any that an order of spins or orbitals brings, so the crystal may be unstable against one.", "The hull is built from a list of measured and predicted phases of these elements, in the same method. Most of those were relaxed by a learned potential and then loosely by DFT, which in a few left the potential's cell as it was.", "In our tests the cohesive energies of 22 transition metals missed by 0.4 eV per atom on average, and a compound carries its elements' errors in proportion.", "The states at the Fermi level are averaged over about 0.1 eV.", "A label such as Rh1 counts that element's sites, in the structure's order.", "Our list of phases has no other structure of this formula, so none was compared."], "values": {"formation_energy_eV_per_atom": -1.013, "energy_above_hull_meV_per_atom": 25, "cohesive_energy_eV_per_atom": 5.48, "band_gap_eV": 0.0, "states_at_fermi_level_per_eV_per_atom": 0.45, "unenhanced_sommerfeld_coefficient_mJ_per_K2_per_mol_of_atoms": 1.06, "density_g_per_cm3": 8.52, "volume_Å3_per_atom": 18.28, "magnetic_order": "none", "dimensions_of_bonding": 3, "is_polar": false, "nearest_neighbours_Å": {"Rh–Ge": 2.43, "Rh–P": 2.43, "La–Ge": 3.19}, "neighbours": {"La": "6 Ge (2 at 3.19 and 4 at 3.31 Å), 2 P at 3.19 Å and 9 Rh (4 at 3.28, 4 at 3.36 and 1 at 3.47 Å) [1 more Ge at 3.87 Å]", "Rh1 and Rh2": "4 Ge at 2.50 Å, 4 Rh at 3.04 Å and 4 La at 3.36 Å", "Rh3": "3 Ge (2 at 2.43 and 1 at 2.53 Å), 2 P at 2.43 Å and 5 La (4 at 3.28 and 1 at 3.47 Å)", "Ge1": "4 Rh at 2.43 Å and 4 La at 3.19 Å", "Ge2": "5 Rh (4 at 2.50 and 1 at 2.53 Å) and 4 La at 3.31 Å [1 more La at 3.87 Å]", "P": "4 Rh at 2.43 Å and 4 La at 3.19 Å [distorted PRh₄La₄ triangular dodecahedron]"}, "shortest_distances_of_other_pairs_Å": {"Ge–Ge": 3.98}, "lowest_mixture_of_other_formulas": [{"formula": "LaRh6Ge4", "space_group": "P-6m2", "share_of_atoms": 0.55, "formation_energy_eV_per_atom": -0.785, "structure_is_from": "the Materials Project"}, {"formula": "LaRh2Ge2", "space_group": "I4/mmm", "share_of_atoms": 0.25, "formation_energy_eV_per_atom": -0.967, "structure_is_from": "the Materials Project"}, {"formula": "LaP", "space_group": "Fm-3m", "share_of_atoms": 0.2, "formation_energy_eV_per_atom": -1.823, "structure_is_from": "the Materials Project"}], "energy_above_that_mixture_meV_per_atom": 25}, "structure": {"cell": {"a": 4.303, "c": 9.873}, "sites": [["La", "2g", 0, 0.5, 0.2619], ["Rh", "1a", 0, 0, 0], ["Rh", "1b", 0.5, 0.5, 0], ["Rh", "2g", 0, 0.5, 0.6137], ["Ge", "1c", 0.5, 0.5, 0.5], ["Ge", "2g", 0, 0.5, 0.8701], ["P", "1d", 0, 0, 0.5]], "relaxed_in": "r²SCAN", "before_relaxation": {"source": "a calculated one from the Alexandria database", "space_group": "P-4m2", "cell": {"a": 4.305, "c": 10.008}, "sites": [["La", "2g", 0, 0.5, 0.2622], ["Rh", "1a", 0, 0, 0], ["Rh", "1b", 0.5, 0.5, 0], ["Rh", "2g", 0, 0.5, 0.616], ["Ge", "1c", 0.5, 0.5, 0.5], ["Ge", "2g", 0, 0.5, 0.8692], ["P", "1d", 0, 0, 0.5]]}}, "notes_on_the_results": {"notes": ["The formation energy is relative to double hcp La, fcc Rh, diamond Ge and black P (measured enthalpies usually start from red P or else from white P, which lies higher).", "No lower state came from starting with parallel or opposed spins."]}, "run_times": {"relaxation_and_ground_state": ["The learned potential PET-MAD, first guess at the structure, which DFT may not use (10 atoms): 15 s on 4 vCPUs (AMD EPYC).", "r²SCAN single point, 9 runs (10 atoms): from 11 s (196 k-points, light settings) to 35 s (486 k-points) on 4 vCPUs (AMD EPYC), summing to 3.0 min.", "r²SCAN single point, 3 runs (20 atoms, spin-polarised, light settings): from 20 s (98 k-points) to 40 s (128 k-points) on 16 vCPUs (AMD EPYC), summing to 80 s.", "r²SCAN relaxation (10 atoms, 216 k-points, 5 steps): 27 s on 4 vCPUs (AMD EPYC).", "r²SCAN relaxation (10 atoms, 486 k-points, 4 steps): 15 s on 16 vCPUs (AMD EPYC).", "r²SCAN single point with band energies (10 atoms, 256 k-points, bands at 126 k-points): 13 s on 16 vCPUs (AMD EPYC).", "Together these used 44 vCPU-minutes."]}}